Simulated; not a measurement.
{"formula": "Ga2AsP", "space_group": "I-42d", "property": "point defect", "of": {"defect": "O on P's site"}, "method": {"name": "r²SCAN supercell at one k-point, searched from several starting structures in PBEsol, corrected for its size, and set against HSE06's band edges", "program": "VASP 6.6.1, with our DFT code for the band edges and the permittivity, and pydefect 0.10.1 for the correction"}, "notes": ["Charges from +1 to −1 were calculated, in a supercell of 48 atoms whose images lie 10.4 Å apart. There, at one mean-value k-point, away from Γ, VASP relaxed seven defect structures with PBEsol, and then, with r²SCAN, the best at each charge that the defect held. A relaxation stops, often at its first step in the second functional, once it is predicted to gain under 4 meV more in the first or 8 meV in the second, and that gain is counted. One that runs out of steps may have up to 50 meV left. The size correction (after Kumagai and Oba) uses a static permittivity of 12.3 to 12.4 by axis.", "O₂ is taken as no richer than at 1000 K and 1 bar, and all else is at 0 K.", "Only the nearest neighbours are listed, so longer bonds may be left out.", "The remaining notes are on the crystal's structure and ground state.", "The gap in r²SCAN is typically 20 to 30% too narrow, by our tests."], "values": {"host_band_gap_eV": 2.05, "stable_charges": [1, 0, -1], "transition_levels": [{"charges": "+1/0", "above_valence_band_eV": 1.07, "below_conduction_band_eV": 0.98}, {"charges": "0/-1", "above_valence_band_eV": 1.43, "below_conduction_band_eV": 0.62}], "formation_energy_with_fermi_level_at_valence_band_top_eV": {"+1": 1.3, "0": 2.37, "-1": 3.8}, "formation_energy_with_fermi_level_in_mid_gap_eV": 2.33, "growth_for_these_energies": {"favours_the_defect": "most", "chemical_potentials_from_elements_at_0_K_eV": {"O": -3.54, "P": -1.05}, "in_equilibrium_with": ["solid GaP from the Materials Project", "solid GaO from our own calculations"]}, "unpaired_electrons": {"+1": 0, "0": 1, "-1": 0}, "capture_of_a_carrier": {"charge_before": 0, "captures": "hole", "zero_phonon_line_eV": 1.07, "relaxation_energy_eV": 0.15, "mean_phonon_energy_meV": 28, "huang_rhys_factor": 5.2, "classical_barrier_to_nonradiative_capture_eV": 1.43, "emission_peak_if_radiative_eV": 0.92, "emission_width_at_300_K_eV": 0.22}}, "structure": {"cell": {"a": 5.558, "c": 11.104}, "sites": [["Ga", "8d", 0.2621, 0.25, 0.125], ["As", "4a", 0, 0, 0], ["P", "4b", 0, 0, 0.5]], "relaxed_in": "r²SCAN", "starting_structure": "a calculated one from the Alexandria database"}, "ground_state": {"method": "r²SCAN", "program": "our DFT code", "energy_above_hull_meV_per_atom": 3, "magnetic_order": "none"}, "notes_on_the_results": {"notes": ["Aligned by the mean electrostatic potential, HSE06's valence-band top lies 0.20 eV below r²SCAN's, and its conduction-band bottom 0.22 eV above r²SCAN's, whose gap is 1.63 eV with the supercell's settings. Unless it is said below, a deep level stays put while those edges move, so its depth changes by that edge's shift.", "At a charge of +1, it has 4 Ga at 2.15 to 2.19 Å, where P had 4 Ga at 2.37 Å. At a charge of 0, with one unpaired electron and 48% of the atoms' spin on four Ga and one O, it has 4 Ga at 2.11 to 2.15 Å, where P had 4 Ga at 2.37 Å. At a charge of −1, it has 4 Ga at 2.09 to 2.12 Å, where P had 4 Ga at 2.37 Å.", "These energies put the crystal 3 meV per atom above its competing phases of other formulas, which is within the functional's error, so it is taken as level with them, which narrows the chemical potentials' range or fixes them.", "At a charge of 0 the defect can capture a hole from the valence-band top, which frees 1.07 eV. The atoms then move, by 1.3 amu^½ Å in mass-weighted distance, and give 0.15 eV to phonons, so the emission peaks at 0.92 eV. Of that relaxation, 0.04 eV is the correction for the cell's size, mostly for the ions' polarisation beyond it. The motion and its forces are only those within the cell. By the forces that set off that motion, the phonons' mean energy is 28 meV, and so the Huang–Rhys factor is 5.2. That makes the band 0.15 eV wide at half its height in the cold, and 0.22 eV at 300 K. The two states' parabolas cross 1.4 eV up, which is the classical barrier to capture without light. Any error in HSE06's gap passes into these energies. Stiff modes rule the phonons' mean energy, so the Huang–Rhys factor is a lower bound. In our tests in GaN, this method's emission peaks were 0.15 to 0.9 eV too low.", "The remaining notes are on the crystal's structure and ground state.", "An estimate puts this formula's other structure higher. It rests on a stored DFT result in our DFT code's r²SCAN+rVV10, shifted by a fit to the scale of our DFT code's r²SCAN. Only the shift depends on a structure that a learned potential relaxed."], "on_the_method": {"known_error": "Twenty donors' levels were 0.15 eV from measured ones on average, but the seven deeper than 0.1 eV were 0.4 off and the worst 1.4; formation energies were 0.5 eV off for Schottky and Frenkel pairs, nearly all in halides, and a like calculation of neutral oxygen vacancies was 0.8 eV off."}}, "run_times": {"this_property": ["Our DFT code, r²SCAN single point (8 atoms, 75 k-points): 8 s on 4 vCPUs (Intel Xeon).", "Our DFT code, HSE06 single point with band energies (8 atoms, 75 k-points, bands at 3 k-points): 26 s on 16 vCPUs (AMD EPYC).", "Our DFT code, r²SCAN single point with band energies (8 atoms, 147 k-points, bands at 4 k-points): 10 s on 4 vCPUs (Intel Xeon).", "Our DFT code, r²SCAN DFPT Γ-point phonons, permittivity and Born charges with their ground state (8 atoms, 5×5×5 k-mesh, 8×8×8 k-mesh for the density and further k-points of its own for the field's response): 42 s on 16 vCPUs (AMD EPYC).", "pydefect, finite-size charge corrections, 9 runs: 2 to 3 s each on 4 vCPUs, summing to 24 s.", "Its runs, timed or not, include those on the perfect crystal, and any on an element, but not those behind its hull of competing phases."]}}